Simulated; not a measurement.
{"formula": "Tl2Te3", "space_group": "Cc", "property": "refractive index and optical absorption", "method": {"name": "r²SCAN+rVV10 by independent particles, moved to HSE06's gap, without excitons, local fields, phonons or spin–orbit coupling", "program": "dft", "known_error": "In our tests on 54 crystals with direct gaps over 1.2 eV, it missed the refractive index measured below the gap by 3% on average, while Abbe numbers were about a quarter too high, and absorption near the edge was often only half the measured."}, "notes": ["If p, d or f levels of Tl and Te form a band edge, spin–orbit coupling mixes them, which can brighten a weak or forbidden transition, though not one that parity forbids.", "The onsets share the error of HSE06's gap. In our tests on 56 compounds of Tl, Pb or Bi, HSE06 without spin–orbit coupling missed the measured gap by 0.5 eV on average, and was usually too wide.", "Coordinates of k are in the reciprocal axes of the conventional cell.", "The remaining notes are on the crystal's structure and ground state.", "Without spin–orbit coupling, a narrow gap in r²SCAN+rVV10 of a compound of Sb, Te, Hg or Tl can be too wide as well as too narrow.", "With spin–orbit coupling a gap in r²SCAN+rVV10 is usually too narrow, so it needn't be nearer the real one than the gap without."], "caution": "Some of these results are doubtful; see the notes after them.", "structure": {"cell": {"a": 12.005, "b": 6.732, "c": 10.298, "beta": 123}, "sites": [["Tl", "4a", 0, 0.0127, 0], ["Tl", "4a", 0.0747, 0.4112, 0.7403], ["Te", "4a", 0.266, 0.2326, 0.5206], ["Te", "4a", 0.2852, 0.3537, 0.1375], ["Te", "4a", 0.3308, 0.0511, 0.8013]], "relaxed_in": "r²SCAN+rVV10", "starting_structure": "a calculated one from the Materials Project"}, "values": {"refractive_index_at_long_wavelengths": 4.19, "electronic_permittivity": 17.5, "refractive_index_at_589_nm": 4.45, "refractive_index_at_589_nm_by_polarisation": {"along a": 3.8, "perpendicular to the ab plane": 4.51, "along b": 5.02}, "birefringence_at_long_wavelengths": 1.24, "birefringence_at_589_nm": 1.218, "abbe_number": null, "onset_of_direct_absorption_at_1_per_μm_eV": 1.21, "onset_above_band_gap_eV": 0.48, "onset_of_direct_absorption_at_10_per_μm_eV": 1.32, "direct_absorption_at_589_nm_per_μm": 49, "efficiency_of_an_ideal_solar_cell_0.5_μm_thick_by_direct_absorption_percent": 16.1}, "ground_state": {"method": "r²SCAN+rVV10", "program": "dft", "energy_above_hull_meV_per_atom": 43, "magnetic_order": "none"}, "notes_on_the_results": {"notes": ["Every transition is moved up by 0.30 eV, which makes the least direct gap 1.17 eV, as in HSE06. The band gap in HSE06 is 0.73 eV, and without phonons nothing is absorbed between the two.", "The transition across r²SCAN+rVV10's least direct gap, at a point near k = (0.15, 0.54, −0.01), is weak: its Kane energy 2|p|²/m is 0.21 eV, as a mean over polarisations. The first transition at that point whose mean Kane energy is 1 eV or more lies 1.41 eV higher.", "The polarisations' onsets lie close together: their spread, from where one reaches 1 per μm to where all do, is 0.03 eV.", "Up to 8 eV, the mean ε₂, smoothed by 0.1 eV, has a peak of 22 at 2.6 eV.", "Light of 589 nm lies above the direct gap, so the index there is the real part of a complex one, which we haven't tested and which can change fast with the wavelength. The mean index doesn't rise from 656 nm to 486, where it is 4.59 and 4.18, so it has no Abbe number.", "Sunlight (AM1.5G) offers 59.2 mA/cm² above the band gap of 0.73 eV, of which a film 500 nm thick on a mirror, with no reflection at its front, absorbs 40.0 by direct transitions. With only the radiative loss of a perfect absorber with that gap, a film's efficiency would be 16.1%. With so indirect a gap a real film also absorbs with a phonon's help, as silicon does, and could be far more efficient.", "Spin–orbit coupling, which is left out, narrows the least direct gap by 0.16 eV, and may move the onsets by as much.", "The remaining notes are on the crystal's structure and ground state.", "The crystal lies 43 meV per atom above another structure of this formula, one from the Materials Project in space group C2/c."]}, "run_times": {"this_property": ["HSE06 single point with band energies (10 atoms, 48 k-points, bands at 12 k-points): 2.2 min on 16 vCPUs (Intel Xeon).", "r²SCAN+rVV10 single point with independent-particle optics, 2 runs (10 atoms, 96 k-points): 57 s (1 k-point for the optics, 18 empty bands) and 13 min (60 empty bands, k·p interpolation between the k-points) on 4 vCPUs (AMD EPYC).", "Together these used 90 vCPU-minutes."]}}